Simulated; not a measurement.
{"formula": "CdGaSbS", "space_group": "R3m", "property": "point defect", "of": {"defect": "Sb on S's site"}, "method": {"name": "HSE06 supercell at one k-point, with the atoms held where r²SCAN+rVV10 left them after a search in PBEsol, and corrected for its size", "program": "VASP 6.6.1, with our DFT code for the band gap and the permittivities, and pydefect 0.10.1 for the correction", "known_error": "This sort of defect wasn't checked systematically, but donors' levels deeper than 0.1 eV were 0.3 eV from measured ones on average, and anion vacancies' 0.5 eV."}, "notes": ["Charges from +1 to −1 were calculated, in a supercell of 48 atoms whose images lie 11.2 Å apart. There, at one mean-value k-point, away from Γ, VASP relaxed eight defect structures with PBEsol, and then, with r²SCAN+rVV10, the best at each charge that the defect held. A relaxation stops, often at its first step in the second functional, once it is predicted to gain under 4 meV more in the first or 8 meV in the second, and that gain is counted. One that runs out of steps may have up to 50 meV left. The size correction (after Kumagai and Oba) uses a static permittivity of 11.7 to 12.4 by axis.", "Only the nearest neighbours are listed, so longer bonds may be left out.", "A shallow level's depth isn't the hybrid's own, since the model takes its mass and permittivity from the study in r²SCAN.", "The remaining notes are on the crystal's structure and ground state.", "Without spin–orbit coupling, a narrow gap in r²SCAN+rVV10 of a compound of Sb, Te, Hg or Tl can be too wide as well as too narrow.", "With spin–orbit coupling a gap in r²SCAN+rVV10 is usually too narrow, so it needn't be nearer the real one than the gap without."], "caution": "Some of these results are doubtful; see the notes after them.", "values": {"host_band_gap_eV": 0.91, "stable_charges": [0, -1], "transition_levels": [{"charges": "0/-1", "above_valence_band_eV": 0.03, "below_conduction_band_eV": 0.88, "kind": "shallow acceptor"}]}, "structure": {"cell": {"a": 4.239, "c": 20.65}, "sites": [["Cd", "3a", 0, 0, 0], ["Ga", "3a", 0, 0, 0.489], ["Sb", "3a", 0, 0, 0.8655], ["S", "3a", 0, 0, 0.3762]], "relaxed_in": "r²SCAN+rVV10", "starting_structure": "a calculated one, made by putting other elements into a structure from the Materials Project or the Crystallography Open Database and relaxing it with the learned potential PET-OMat"}, "ground_state": {"method": "r²SCAN+rVV10", "program": "our DFT code", "energy_above_hull_meV_per_atom": 14, "magnetic_order": "none"}, "repeats": [{"of": "the study of a defect in HSE06", "report": ["Our DFT code repeated one HSE06 run for each charge that counts, on the structure that was picked from VASP's runs, with its own PAW files. Counting from the valence-band top, it has (0/−1) shallow, about 0.029 eV from the valence-band top by a hydrogen-like model (shallow, about 0.029 eV from the valence-band top by a hydrogen-like model). VASP's values are in brackets. Any hydrogen-like estimate comes from our DFT code's own mass. The gap, the step from the supercell's k-point to the true valence-band top and the permittivity weren't repeated. Our DFT code's orbitals weren't examined, so VASP's runs decide which states count. A shallow level is a hydrogen-like estimate, and the search for a deeper state wasn't repeated.", "VASP finds no donor level, and the states that our DFT code repeated give none.", "The repeat doesn't remove any doubt that the notes give."], "run_times": {"this_calculation": ["Our DFT code, HSE06 single point, 2 runs (48 atoms, 1 k-point): 37 s and 1.9 min (charged cell) on 16 vCPUs.", "pydefect, finite-size charge corrections: 2 s on 4 vCPUs (AMD EPYC).", "Our DFT code, r²SCAN+rVV10 single point with band energies (4 atoms, 196 k-points, bands at 26 k-points): 11 s on 4 vCPUs (Intel Xeon).", "Together these used 41 vCPU-minutes."]}}], "notes_on_the_results": {"notes": ["VASP then ran HSE06 on two of the defect's structures and on the perfect cell, with the atoms held. Those are the states that were stable in r²SCAN or might become so, and the hybrid hasn't tested any other charge. The valence-band top is the perfect cell's highest level, moved by r²SCAN's step from its k-point to the true top, and the gap of 0.9 eV is HSE06's by our DFT code. These values leave out spin–orbit coupling, which narrows the ground state's gap by 0.20 eV.", "As the Fermi level rises through the gap, the defect's charge goes from 0 to −1. (0/−1) is shallow: no deeper state of its hole was found, and a hydrogen-like model with a calculated band mass of 0.32 free-electron masses binds it by roughly 0.029 eV. No positive state was found to be stable in the gap.", "Counting from the valence-band top, the study from r²SCAN+rVV10's energies, in the same gap, has (0/−1) shallow, about 0.029 eV from the valence-band top by a hydrogen-like model.", "At a charge of −1, it has 1 Ga at 2.52 Å and 3 Cd at 2.71 Å, where S had 1 Ga at 2.33 Å and 3 Cd at 2.60 Å.", "In HSE06 some of the charge is in a band at a charge of 0, so that state is left out.", "These further numbers aren't settled. A state at a charge of 0 isn't counted, since some of the charge is in a band. If it is counted, then by HSE06's own states, at 0 and −1, (0/−1) lies 0.02 eV inside the valence band. The energy of so spread a hole depends on the cell. At its one k-point, the perfect crystal's highest filled level lies 0.41 eV below the valence-band top, and the hole gains up to 0.10 eV by exchange with itself."]}, "run_times": {"this_property": ["Our DFT code, r²SCAN single point, 2 runs (4 atoms): 6 s (108 k-points) and 8 s (392 k-points) on 4 vCPUs (AMD EPYC).", "Our DFT code, r²SCAN single point with band energies, 4 runs (4 atoms): from 5 s (196 k-points, bands at 4 k-points) to 13 s (242 k-points, bands at 150 k-points) on 4 vCPUs (AMD EPYC), summing to 32 s.", "Our DFT code, HSE06 single point with band energies (4 atoms, 196 k-points, bands at 1 k-point): 36 s on 16 vCPUs (AMD EPYC).", "Our DFT code, r²SCAN DFPT Γ-point phonons, permittivity and Born charges with their ground state (4 atoms, 392 k-points, further k-points of its own for the field's response): 1.7 min on 4 vCPUs (AMD EPYC).", "pydefect, finite-size charge corrections, 8 runs: 1 to 2 s each on 4 vCPUs, summing to 14 s.", "Its runs, timed or not, include those on the perfect crystal, and the semilocal search for the defect's structures."]}}